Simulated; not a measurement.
{"formula": "Na5TaS4Br2", "space_group": "Amm2", "property": "band gap", "method": {"name": "HSE06, without phonons or spin–orbit coupling, but for the values that name the coupling", "program": "dft", "known_error": "We have no test on such crystals, and in our tests on other compounds of early transition metals HSE06 was usually wider than the measured gap, mostly an edge of absorption, by 0.4 to 1.0 eV."}, "notes": ["The change that spin–orbit coupling makes to the gap is from HSE06 made self-consistent with it.", "Coordinates of k are in the reciprocal axes of the conventional cell."], "structure": {"cell": {"a": 8.305, "b": 11.003, "c": 6.88}, "sites": [["Na", "2a", 0, 0, 0], ["Na", "8f", 0.2633, 0.1927, 0.4762], ["Ta", "2b", 0.5, 0, -0.0042], ["S", "4c", 0.2814, 0, 0.1954], ["S", "4e", 0.5, 0.1649, 0.7944], ["Br", "4d", 0, 0.1919, 0.7386]], "relaxed_in": "r²SCAN+rVV10", "starting_structure": "a calculated one from the Alexandria database"}, "values": {"band_gap_eV": 3.62, "gap_type": "indirect, but nearly direct", "valence_top_at": "zone-boundary point k = (0.5, 1, 0)", "conduction_bottom_at": "zone-boundary point k = (0, 1, 0)", "least_direct_gap_eV": 3.65, "least_direct_gap_at": "zone-boundary point k = (0, 1, 0)", "band_gap_with_spin_orbit_eV": 3.62, "gap_type_with_spin_orbit": "indirect", "least_direct_gap_with_spin_orbit_eV": 3.65}, "ground_state": {"method": "r²SCAN+rVV10", "program": "dft", "energy_above_hull_meV_per_atom": 46, "band_gap_eV": 2.97, "band_gap_with_spin_orbit_eV": 2.96, "magnetic_order": "none"}, "run_times": {"this_property": ["HSE06 single point with band energies, 2 runs (12 atoms): 6 s (16 k-points, bands at 1 k-point) and 20 s (36 k-points, bands at 3 k-points) on 16 vCPUs.", "HSE06+SOC single point with band energies (12 atoms, 16 k-points, bands at 1 k-point): 25 s on 16 vCPUs (AMD EPYC).", "Together these used 14 vCPU-minutes."]}}